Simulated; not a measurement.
{"formula": "SrCa7Mn6Ti2O24", "space_group": "Amm2", "property": "magnetic ground state among collinear orders", "method": {"name": "r²SCAN+U (U = 1.7 eV on Mn and 1.4 eV on Ti)", "program": "dft", "known_error": "On oxides and halides with a U in our tests, it told rightly whether a magnet has a net moment or is an antiferromagnet in 158 of 184, missed measured ordered moments by 0.3 μB on average, and gave an order to 10 of 11 that really have none. Its competing phases and elements may have used any of our builds. Put on one zero, their energies agreed within 0.13 meV per atom in nine of ten, but about one magnetic run in fifty ended in another state."}, "notes": ["The moments are spins alone, and a site's is that within a sphere whose radius is about 0.4 of its atom's shortest bond.", "A label such as Mn1 counts that element's sites, in the structure's order.", "In our tests on oxides, the gap in r²SCAN with a U missed measured ones by 0.5 eV on average, and was about as often too wide as too narrow."], "caution": "Some of these results are doubtful; see the notes after them.", "values": {"magnetic_order": "antiferromagnetic", "kind_of_order_is_decided_in_this_method": true, "net_moment_μB_per_formula_unit": 0.0, "site_moments_μB": {"Mn1": [2.53, -2.53], "Mn2": [2.52, -2.52]}, "list_of_orders": [{"order": "the ground state's order (spins opposed in all of the Mn1–Mn1 pairs at 3.72 Å, all of the Mn2–Mn2 pairs at 3.72 Å, all of the Mn1–Mn2 pairs at 3.75 Å and all of the Mn2–Mn2 pairs at 3.77 Å)", "energy_meV_per_magnetic_atom": -21}, {"order": "spins opposed in none of the Mn1–Mn1 pairs at 3.72 Å, none of the Mn2–Mn2 pairs at 3.72 Å, all of the Mn1–Mn2 pairs at 3.75 Å and all of the Mn2–Mn2 pairs at 3.77 Å", "energy_meV_per_magnetic_atom": -18.7}, {"order": "spins opposed in all of the Mn1–Mn1 pairs at 3.72 Å, all of the Mn2–Mn2 pairs at 3.72 Å, half of the Mn1–Mn2 pairs at 3.75 Å and all of the Mn2–Mn2 pairs at 3.77 Å", "energy_meV_per_magnetic_atom": -18.7}, {"order": "parallel spins", "energy_meV_per_magnetic_atom": 0}]}, "structure": {"cell": {"a": 7.475, "b": 10.617, "c": 10.713}, "sites": [["Sr", "2a", 0, 0, 0.0004], ["Ca", "2a", 0, 0, 0.4903], ["Ca", "2b", 0.5, 0, 0.0041], ["Ca", "2b", 0.5, 0, 0.4977], ["Ca", "4d", 0, 0.2449, 0.2527], ["Ca", "4e", 0.5, 0.2474, 0.243], ["Mn", "4c", 0.2514, 0, 0.2491], ["Mn", "8f", 0.2514, 0.249, 0.4971], ["Ti", "4c", 0.2509, 0, 0.7465], ["O", "2a", 0, 0, 0.224], ["O", "2a", 0, 0, 0.7085], ["O", "2b", 0.5, 0, 0.282], ["O", "2b", 0.5, 0, 0.7866], ["O", "4d", 0, 0.2424, 0.5358], ["O", "4e", 0.5, 0.2574, 0.4588], ["O", "8f", 0.2148, 0.124, 0.3735], ["O", "8f", 0.296, 0.1269, 0.6188], ["O", "8f", 0.2112, 0.1305, 0.871], ["O", "8f", 0.2859, 0.1244, 0.123]], "relaxed_in": "r²SCAN+U (U = 1.7 eV on Mn and 1.4 eV on Ti)", "starting_structure": "a calculated one from the Materials Project"}, "ground_state": {"method": "r²SCAN+U", "program": "dft", "energy_above_hull_meV_per_atom": 23}, "notes_on_the_results": {"notes": ["By their coarse meshes of k-points, the list's energies can be several meV off.", "The crystal's relaxation moved far from the starting structure.", "Spins are opposed in all of the Mn1–Mn1 pairs at 3.72 Å and in all of the Mn2–Mn2 pairs at 3.72 Å. The spins form alternating (102) layers, 2.2 Å apart. The pairs that O bridges at over 140° are Mn–O–Mn at 3.72 to 3.79 Å (155 to 165°), all opposed.", "This is the lowest state found from 32 collinear starts. The list's distances and energies, per Mn, are from rougher runs with fewer k-points, on the structure relaxed from parallel spins. With the two compared states relaxed and with the full k-points, this state lies 24 meV per Mn below parallel spins. The list leaves out further states, from −18.4 up."]}}